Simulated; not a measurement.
{"series": "CF2CCHCCF* → CCCHCCF2* + F*, on the clean faces of conductors", "what_changes": "the face", "about": "These values are gathered from the members' own records, and the series may have further members that aren't given here. A pair of members is compared in the methods that have both. The methods disagree on it if two put it in opposite orders, each by more than any stated margin, and it's otherwise too close to tell if one is within that margin. Signs are counted likewise. A percentage is null where the mean size is within the margin. Agreement between methods doesn't show that they're right.", "quantities": [{"quantity": "the reaction's energy, in eV", "methods_and_checks": ["Plane-wave PAW DFT. rev-vdW-DF2 made the structures and vibrations, from starts that learned potentials proposed, and r²SCAN+rVV10, optB88-vdW and RPBE are single points on those structures. optB88-vdW is close kin to rev-vdW-DF2, so their agreement shows little, and RPBE has no dispersion, so it binds large fragments too weakly. A star marks what is adsorbed. Each fragment is alone in its cell on a clean face, where a film that grows is crowded and rough. Energies are electronic, with no zero-point energy unless they say so. Against 9 binding energies of H, O and small molecules on Ru, Rh and Ir, derived from measurements, the mean absolute error was 0.33 eV (29% of the mean size) in rev-vdW-DF2, 0.49 (43%) in r²SCAN+rVV10, 0.33 (29%) in optB88-vdW and 0.29 (25%) in RPBE. In rev-vdW-DF2, all of them were too strong. RPBE's error is mostly that of NH₃ and two alkanes, which it binds too weakly or not at all. In rev-vdW-DF2, 7 differences between them of over 0.2 eV (0.61 on average) were 25% off, and 100% had the right sign. So rev-vdW-DF2 missed our pass mark (0.2 eV and 25%, with differences under 50% off and 85% right in sign). Trends between faces are barely tested. No measured case had a halogen, a precursor or a large ligand, or was on Mo or a compound."], "members": [{"member": "θ-CuAl₂(001)", "rev-vdW-DF2": -1.98, "r²SCAN+rVV10": -2.16, "optB88-vdW": -2.02, "RPBE": -1.79}, {"member": "θ-CuAl₂(101)", "rev-vdW-DF2": -1.81, "r²SCAN+rVV10": -1.98, "optB88-vdW": -1.85, "RPBE": -1.8}], "agreement": {"margin": 0.05, "all methods but RPBE": {"on_each_member's_sign": {"agree": 2, "disagree": 0}, "on_each_pair's_order": {"agree": 1, "disagree": 0}}, "all methods": {"on_each_member's_sign": {"agree": 2, "disagree": 0}, "on_each_pair's_order": {"agree": 0, "disagree": 0, "too_close_to_tell": 1}}, "r²SCAN+rVV10 against rev-vdW-DF2": {"on_each_member's_sign": {"agree": 2, "disagree": 0}, "on_each_pair's_order": {"agree": 1, "disagree": 0}, "mean_difference": -0.175, "mean_absolute_difference_as_percent_of_the_mean_size": 9.2, "mean_absolute_difference_in_changes_between_members_as_percent_of_their_mean_size": 5.9}, "optB88-vdW against rev-vdW-DF2": {"on_each_member's_sign": {"agree": 2, "disagree": 0}, "on_each_pair's_order": {"agree": 1, "disagree": 0}, "mean_difference": -0.04, "mean_absolute_difference_as_percent_of_the_mean_size": 2.1, "mean_absolute_difference_in_changes_between_members_as_percent_of_their_mean_size": 0.0}, "RPBE against rev-vdW-DF2": {"on_each_member's_sign": {"agree": 2, "disagree": 0}, "on_each_pair's_order": {"agree": 0, "disagree": 0, "too_close_to_tell": 1}, "mean_difference": 0.1, "mean_absolute_difference_as_percent_of_the_mean_size": 5.3, "mean_absolute_difference_in_changes_between_members_as_percent_of_their_mean_size": 105.9}}}, {"quantity": "the barrier, as the rise from the reactants to the highest of them, the top and the products, in eV", "methods_and_checks": ["Plane-wave PAW DFT. rev-vdW-DF2 made the structures and vibrations, from starts that learned potentials proposed, and r²SCAN+rVV10, optB88-vdW and RPBE are single points on those structures. optB88-vdW is close kin to rev-vdW-DF2, so their agreement shows little, and RPBE has no dispersion, so it binds large fragments too weakly. A star marks what is adsorbed. Each fragment is alone in its cell on a clean face, where a film that grows is crowded and rough. Energies are electronic, with no zero-point energy unless they say so. Against 15 barriers of small molecules on Ru, Rh, Ir and NiAl, derived from measurements (three are those of functionals that match molecular beams, one of them RPBE), the mean absolute error was 0.41 eV (46% of the mean size) in rev-vdW-DF2, 0.50 (55%) in r²SCAN+rVV10, 0.35 (39%) in optB88-vdW and 0.16 (18%) in RPBE. On average rev-vdW-DF2 put the 7 from the gas 0.56 eV (77%) too low, the 5 splittings on the surface 0.29 eV (31%) too low and the 3 recombinations 0.28 eV (22%) too high. In rev-vdW-DF2, 29 differences between them of over 0.2 eV (0.87 on average) were 58% off, and 86% had the right sign. So rev-vdW-DF2 missed our pass mark (0.2 eV and 25%, with differences under 50% off and 85% right in sign). RPBE met it. Trends between faces are barely tested. No measured case had a halogen, a precursor or a large ligand, or was on Mo or a silicide."], "members": [{"member": "θ-CuAl₂(001)", "note": "The saddle's mode hardly changes the reacting F–C distance, so it's mainly another motion, such as a turn, a slide or an approach to the slab. On a rigid slab the saddle has no imaginary mode, so its lowest one is left out of the rates.", "rev-vdW-DF2": 0.06, "r²SCAN+rVV10": 0.0, "optB88-vdW": 0.09, "RPBE": 0.21}, {"member": "θ-CuAl₂(101)", "note": "The top moves an atom of the slab by 0.86 Å, so it doesn't simply lie on the face as that was cut.", "rev-vdW-DF2": 0.61, "r²SCAN+rVV10": 0.5, "optB88-vdW": 0.7, "RPBE": 0.76}], "agreement": {"margin": 0.05, "all methods but RPBE": {"on_each_member's_sign": {"agree": 1, "disagree": 0, "too_close_to_tell": 1}, "on_each_pair's_order": {"agree": 1, "disagree": 0}}, "all methods": {"on_each_member's_sign": {"agree": 1, "disagree": 0, "too_close_to_tell": 1}, "on_each_pair's_order": {"agree": 1, "disagree": 0}}, "r²SCAN+rVV10 against rev-vdW-DF2": {"on_each_member's_sign": {"agree": 1, "disagree": 0, "too_close_to_tell": 1}, "on_each_pair's_order": {"agree": 1, "disagree": 0}, "mean_difference": -0.085, "mean_absolute_difference_as_percent_of_the_mean_size": 25.4, "mean_absolute_difference_in_changes_between_members_as_percent_of_their_mean_size": 9.1}, "optB88-vdW against rev-vdW-DF2": {"on_each_member's_sign": {"agree": 2, "disagree": 0}, "on_each_pair's_order": {"agree": 1, "disagree": 0}, "mean_difference": 0.06, "mean_absolute_difference_as_percent_of_the_mean_size": 17.9, "mean_absolute_difference_in_changes_between_members_as_percent_of_their_mean_size": 10.9}, "RPBE against rev-vdW-DF2": {"on_each_member's_sign": {"agree": 2, "disagree": 0}, "on_each_pair's_order": {"agree": 1, "disagree": 0}, "mean_difference": 0.15, "mean_absolute_difference_as_percent_of_the_mean_size": 44.8, "mean_absolute_difference_in_changes_between_members_as_percent_of_their_mean_size": 0.0}}}]}